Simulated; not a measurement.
{"formula": "MgTcBr6", "space_group": "P-31m", "property": "effective masses", "method": {"name": "r²SCAN+rVV10 without spin–orbit coupling or phonons, as the bare bands' conductivity masses, averaged over each edge's carriers at 300 K", "program": "The DFT code and BoltzTraP2 26.3.1"}, "notes": ["A carrier's mass is the harmonic mean over directions.", "The distance to the next band is the least at one k-point, among the states within 0.1 eV of the edge.", "The masses are averaged over magnetic domains.", "The moments are held in their order, which a real crystal may have lost at 300 K. Another order, even of nearly the same energy, can halve or double a heavy mass.", "The remaining notes are on the crystal's structure and ground state.", "Without a U, the gap in r²SCAN+rVV10 of a compound with moments on an open d shell can be several times too narrow.", "r²SCAN+rVV10 can choose the wrong magnetic order, or give one to a crystal that really has none."], "caution": "Some of these results are doubtful; see the notes after them.", "values": {"electron_mass_mₑ": 7.3, "electron_masses_by_direction_mₑ": {"in the ab plane": 7.6, "along c": 6.6}, "electron_density_of_states_mass_mₑ": 4.1, "effective_density_of_conduction_states_at_300_K_per_cm3": 2.1e+20, "distance_to_the_next_conduction_band_of_its_spin_eV": 0.11, "hole_mass_mₑ": 2.9, "hole_masses_by_direction_mₑ": {"in the ab plane": 3.2, "along c": 2.5}, "hole_density_of_states_mass_mₑ": 3.3, "effective_density_of_valence_states_at_300_K_per_cm3": 1.5e+20, "distance_to_the_next_valence_band_of_its_spin_eV": 0.03}, "structure": {"cell": {"a": 6.512, "c": 6.392}, "sites": [["Mg", "1a", 0, 0, 0], ["Tc", "1b", 0, 0, 0.5], ["Br", "6k", 0.3122, 0, 0.2658]], "relaxed_in": "r²SCAN+rVV10", "starting_structure": "a calculated one from the Alexandria database"}, "ground_state": {"method": "r²SCAN+rVV10", "program": "dft", "energy_above_hull_meV_per_atom": 25, "magnetic_order": "antiferromagnetic"}, "notes_on_the_results": {"notes": ["HSE06 puts a band edge in another valley, so the masses may differ from these.", "The magnetic cell is twice as large as the crystal's primitive cell. That folds the bands, so the next band can be the same one, brought from another wavevector.", "The remaining notes are on the crystal's structure and ground state.", "The crystal's relaxation began in space group C2/m with 8 atoms in the primitive cell, and ended within 0.03 Å of the higher symmetry of space group P-31m."], "on_the_method": {"known_error": "We have no test on magnets or on bands as narrow as its electrons', whose masses depend strongly on the functional, and whose real carriers often hop as small polarons."}}, "run_times": {"this_property": ["r²SCAN+rVV10 single point with band energies, 5 runs (16 atoms, 90 k-points, spin-polarised): from 31 s (bands at 291 k-points) to 84 s (bands at 320 k-points) on 16 vCPUs, summing to 4.1 min.", "BoltzTraP2, band interpolation and Boltzmann transport (16 atoms, 16 bands, 447 irreducible k-points): 7 s on 4 vCPUs (Intel Xeon).", "Together these used 67 vCPU-minutes."]}}